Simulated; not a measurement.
{"formula": "SrSnO3", "space_group": "I4/mcm", "property": "surface energy and band edges", "of": {"face": "(0 0 1)", "terminations": ["SrO, with SnO2 at 2.06 Å beneath it as cut", "SnO2, with SrO at 2.06 Å beneath it as cut"]}, "method": {"name": "r²SCAN on a slab, with HSE06 for the band edges that are marked so", "program": "dft", "known_error": "In our tests on ten faces, ionisation energies were on average 0.4 eV off in HSE06 and 0.8 in r²SCAN, and up to 1.1 and 1.7 too low (MgO), and seven faces' affinities 0.3 and 0.4 eV off on average, and up to 0.9 and 1.2; the surface energy is untested."}, "notes": ["The band edges are the crystal's own, and leave out the face's states in the gap, which either side may hold.", "The slab's two sides differ, so its energy and stress are their means, and any pair of numbers is in the order of the terminations.", "The slab is bare and stoichiometric. A learned potential (PET-OMat) chose its cut and starting positions, from which r²SCAN relaxed it, with its middle held. A reconstruction may have been missed.", "The values leave out spin–orbit coupling.", "The remaining notes are on the crystal's structure and ground state.", "A real form can lie above another if it is made at high pressure or temperature. DFT can also misrank two forms, as r²SCAN puts rutile above anatase, and hcp Co above bcc.", "The gap in r²SCAN is typically 20 to 30% too narrow, by our tests."], "values": {"mean_surface_energy_J_per_m2": 1.3, "ionisation_energy_eV": [4.44, 5.98], "electron_affinity_eV": [1.89, 3.43], "ionisation_energy_hse06_eV": [5.17, 6.61], "electron_affinity_hse06_eV": [1.69, 3.13], "filled_surface_states_above_valence_top_eV": 0.16, "empty_surface_states_below_conduction_bottom_eV": 0.81, "mean_tensile_surface_stress_averaged_over_directions_N_per_m": 1.9, "outer_atoms_move_out_from_slab_middle_A": [{"Sr": -0.17, "O": 0.01}, {"Sn": -0.05, "O": -0.03}]}, "measured": ["Measured on SrSnO3 (Pnma): ionisation energy 8.024 eV (film, 11 nm, in situ UPS).", "Measured on SrSnO3 (Pnma): ionisation energy 7.923 eV (film, 11 nm, in situ UPS)."], "structure": {"cell": {"a": 5.675, "c": 8.225}, "sites": [["Sr", "4b", 0, 0.5, 0.25], ["Sn", "4c", 0, 0, 0], ["O", "4a", 0, 0, 0.25], ["O", "8h", 0.1979, 0.6979, 0]], "relaxed_in": "r²SCAN", "starting_structure": "a calculated one from the Materials Project", "slab": {"atoms": 50, "thickness_A": 20.6, "surface_cell": {"a": 5.68, "b": 5.68, "gamma": 90.0}}}, "ground_state": {"method": "r²SCAN", "program": "dft", "energy_above_hull_meV_per_atom": 7, "magnetic_order": "none"}, "notes_on_the_results": {"notes": ["The cut breaks 12.4 Sr–O (2.60 Å) and 6.2 Sn–O (2.06 Å) bonds per nm², besides 12.4 Sr–O (3.18 Å) contacts, for the two new faces together.", "The remaining notes are on the crystal's structure and ground state.", "The crystal lies 7 meV per atom above another structure of this formula, a measured one (COD 9014162) in space group Pnma."]}, "run_times": {"this_property": ["The learned potential PET-OMat, first guess at the structure, which DFT may not use (10 atoms): 10 s on 4 vCPUs (Intel Xeon).", "The learned potential PET-OMat, screening and relaxations of candidate slabs, 3 runs (at most 128 atoms): from 58 s (1 face) to 6.7 min (12 faces) on 16 vCPUs (AMD EPYC), summing to 9.6 min.", "r²SCAN relaxation in a fixed cell, 6 runs (cell with vacuum): from 11 s (30 atoms, 9 k-points, 4 steps) to 22 s (50 atoms, 9 k-points, 5 steps) on 16 vCPUs (AMD EPYC), summing to 1.7 min.", "r²SCAN single point, 11 runs: from 6 s (10 atoms, 108 k-points) to 42 s (50 atoms, 16 k-points, cell with vacuum) on 4 vCPUs (AMD EPYC), summing to 4.0 min.", "r²SCAN single point, 3 runs (cell with vacuum): from 17 s (50 atoms, 16 k-points) to 26 s (60 atoms, 12 k-points) on 16 vCPUs (AMD EPYC), summing to 67 s.", "r²SCAN single point with band energies, 3 runs (cell with vacuum): from 33 s (50 atoms, 16 k-points, bands at 17 k-points) to 42 s (60 atoms, 12 k-points, bands at 22 k-points) on 16 vCPUs (AMD EPYC), summing to 1.8 min.", "r²SCAN single point with band energies (10 atoms, 75 k-points, bands at 1 k-point): 6 s on 4 vCPUs (AMD EPYC).", "HSE06 single point with band energies (10 atoms, 75 k-points, bands at 3 k-points): 13 s on 16 vCPUs (AMD EPYC).", "HSE06 single point, 3 runs (cell with vacuum): from 1.8 min (30 atoms, 9 k-points) to 5.6 min (40 atoms, 6 k-points) on 16 vCPUs (AMD EPYC), summing to 11 min.", "Together these used 7.0 vCPU-hours.", "These runs were for 3 cuts of its faces together."]}}